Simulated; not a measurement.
{"formula": "BaCd2Ge2", "space_group": "I4/mmm", "property": "Seebeck coefficient against doping and temperature", "of": {"carriers": "holes"}, "method": {"name": "Boltzmann equation at a constant relaxation time, on r²SCAN's bands with spin–orbit coupling", "program": "The DFT code and BoltzTraP2 26.3.1", "known_error": "In our tests on six undoped semimetals at 300 K, it had the wrong sign in four, and missed the measured coefficients by 9 to 177 μV/K. In later tests with the DFT code on ScAs and WSi₂, whose bands overlap by over 1 eV, it had the right signs, and missed their small coefficients by up to 7 μV/K. Our only test on a doped crystal whose bands overlap by over 0.1 eV in r²SCAN was Cu₃SbSe₄, which is really a semiconductor, and there it missed measured coefficients by up to 340 μV/K."}, "notes": ["Each mass is that of one parabolic band with as many holes and the same conductivity or Seebeck coefficient. Those are of the holes alone, and count the undoped crystal's own among them.", "The values without an axis are for grains of all orientations side by side.", "While one sign of carrier conducts, the coefficient depends on how the relaxation time changes with energy, and not on its length. The second set of values has scattering in proportion to the density of states, which in doped crystals missed measurements by more, nearly always falling short, and sometimes had the wrong sign. Among undoped semimetals it had the measured sign in CoSi, NbP, NbAs, TaAs and ScAs, but on r²SCAN's bands not in Fe₂VAl.", "Doping only moves the Fermi level in the static crystal's bands, which is crude at 10²¹ per cm³. Phonon drag and polarons are left out, and whether the crystal can be so doped or so heated isn't calculated."], "caution": "Some of these results are doubtful; see the notes after them.", "values": {"net_doping_per_cm3": [1e+18, 1e+19, 1e+20, 1e+21], "seebeck_coefficient_microvolt_per_K": {"300 K": [2, 2, 4, 7], "600 K": [-2, -1, 1, 10], "900 K": [-7, -7, -5, 8]}, "seebeck_coefficient_with_scattering_by_density_of_states_microvolt_per_K": {"300 K": [14, 14, 14, 3], "600 K": [24, 24, 23, 7], "900 K": [26, 26, 25, 12]}, "seebeck_coefficient_by_axis_microvolt_per_K": {"a": {"300 K": [4, 5, 7, 6], "600 K": [6, 6, 7, 9], "900 K": [5, 5, 6, 9]}, "c": {"300 K": [-6, -6, -3, 9], "600 K": [-21, -20, -16, 12], "900 K": [-39, -38, -34, 4]}}, "conductivity_over_relaxation_time_1e18_per_ohm_m_s": {"300 K": [200, 200, 200, 230], "600 K": [210, 210, 210, 230], "900 K": [220, 220, 220, 230]}, "conductivity_over_relaxation_time_by_axis_1e18_per_ohm_m_s": {"a": {"300 K": [220, 220, 220, 260], "600 K": [230, 230, 230, 250], "900 K": [240, 240, 240, 250]}, "c": {"300 K": [150, 150, 150, 170], "600 K": [170, 170, 160, 170], "900 K": [190, 190, 180, 180]}}, "undoped_seebeck_coefficient_microvolt_per_K": {"300 K": 2, "600 K": -2, "900 K": -7}, "undoped_seebeck_coefficient_with_scattering_by_density_of_states_microvolt_per_K": {"300 K": 14, "600 K": 24, "900 K": 26}, "undoped_seebeck_coefficient_by_axis_microvolt_per_K": {"a": {"300 K": 4, "600 K": 6, "900 K": 5}, "c": {"300 K": -6, "600 K": -21, "900 K": -39}}, "undoped_conductivity_over_relaxation_time_1e18_per_ohm_m_s": {"300 K": 200, "600 K": 210, "900 K": 220}, "undoped_conductivity_over_relaxation_time_by_axis_1e18_per_ohm_m_s": {"a": {"300 K": 220, "600 K": 230, "900 K": 240}, "c": {"300 K": 150, "600 K": 170, "900 K": 190}}, "undoped_carriers_of_each_sign_per_cm3": {"300 K": 6.3e+20, "600 K": 6.9e+20, "900 K": 8e+20}, "fermi_level_below_the_valence_band_top_eV": {"300 K": [0.46, 0.46, 0.48, 0.61], "600 K": [0.47, 0.47, 0.48, 0.61], "900 K": [0.48, 0.48, 0.49, 0.61]}, "conductivity_mass_in_electron_masses": {"300 K": [0.15, 0.15, 0.16, 0.19], "600 K": [0.16, 0.16, 0.17, 0.2], "900 K": [0.18, 0.18, 0.18, 0.22]}, "seebeck_mass_in_electron_masses": {"300 K": [0.77, 0.77, 0.79, 0.61], "600 K": [0.72, 0.72, 0.72, 0.6], "900 K": [0.67, 0.67, 0.67, 0.6]}, "highest_power_factor_over_relaxation_time_1e10_W_per_m_K2_s": {"300 K": 1.9, "600 K": 2.2, "900 K": 1.4}, "doping_at_that_power_factor_per_cm3": {"300 K": 6e+20, "600 K": 8e+20, "900 K": 1e+21}, "seebeck_coefficient_at_that_power_factor_microvolt_per_K": {"300 K": 10, "600 K": 10, "900 K": 8}, "overlap_of_these_bands_eV": 0.93}, "structure": {"cell": {"a": 4.741, "c": 11.179}, "sites": [["Ba", "2a", 0, 0, 0], ["Cd", "4d", 0, 0.5, 0.25], ["Ge", "4e", 0, 0, 0.386]], "relaxed_in": "r²SCAN", "starting_structure": "a measured one from the Crystallography Open Database"}, "ground_state": {"method": "r²SCAN", "program": "dft", "energy_above_hull_meV_per_atom": 0, "magnetic_order": "none"}, "notes_on_the_results": {"notes": ["The undoped crystal's own electrons and holes change the coefficient by 10 μV/K or more up to 10²¹ per cm³ at 300 K, up to 10²¹ at 600 K and up to 10²¹ at 900 K, and the second set's often at heavier doping and lower temperature too. Those values, of which some even have their sign reversed, hang on the overlap, and on giving electrons and holes the same relaxation time. r²SCAN can close a real gap.", "The bands have an overlap of 0.93 eV, against an overlap of 0.85 eV without spin–orbit coupling. A narrow gap or an overlap can change much with the method, and these results with it.", "Within 0.3 eV of their top, the valence bands have maxima at a point near k = (0.35, 0, 0.99) (4 valleys) and at a point near k = (0, 0, 0.71) (2 valleys, 0.17 eV lower). Here k is in the reciprocal axes of the conventional cell. Valleys with a barrier of under 15 meV between them count as one.", "BoltzTraP2 interpolated the bands from 731 k-points that symmetry leaves distinct, and misses further points in and around the overlap by about 11 meV.", "If the real crystal has a gap, even HSE06 may leave it too narrow or closed, since the structure was relaxed without one, which can move the bonds that set it.", "The undoped values hang on the overlap, and the coefficient above all on the assumption that electrons and holes have the same relaxation time. At 600 and 900 K the two sets disagree even in its sign, so the bands alone don't settle it.", "The highest power factor is sought among the dopings of 10¹⁷ to 10²¹ per cm³ that give the coefficient the carriers' own sign, and leave the Fermi level within 0.5 eV of the overlap. At 900 K it is still rising at one of those limits. At 300, 600 and 900 K its coefficient is under 100 μV/K in size, so the carriers' own conduction of heat would leave a poor thermoelectric."]}, "run_times": {"this_property": ["r²SCAN+SOC single point with band energies, 4 runs (5 atoms, 400 k-points): from 11 s (bands at 38 k-points) to 34 s (bands at 256 k-points) on 16 vCPUs (Intel Xeon), summing to 1.7 min.", "BoltzTraP2, band interpolation and Boltzmann transport (5 atoms, 6 bands, 731 irreducible k-points): 20 s on 4 vCPUs (AMD EPYC).", "BoltzTraP2, band interpolation and search for valleys (5 atoms, 6 bands, 731 irreducible k-points): 18 s on 4 vCPUs (AMD EPYC).", "Together these used 29 vCPU-minutes."]}}